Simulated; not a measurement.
{"formula": "AuZr6N4", "space_group": "Cmcm", "property": "band gap", "method": {"name": "HSE06, without phonons or spin–orbit coupling, but for the values that name the coupling", "program": "dft", "known_error": "In our tests HSE06 closed several narrow gaps, of up to 0.3 eV, and an optical one of 0.75 eV. A zero can also be false where the real crystal has a lower symmetry."}, "notes": ["The calculation keeps the crystal's symmetry, so it could miss a gap that needs orbitals or charges to order, or atoms to pair."], "values": {"band_gap_eV": 0.0, "band_gap_with_spin_orbit_eV": 0.0}, "structure": {"cell": {"a": 3.331, "b": 11.124, "c": 17.317}, "sites": [["Au", "4c", 0, 0.1573, 0.25], ["Zr", "4a", 0, 0, 0], ["Zr", "4c", 0, 0.8552, 0.25], ["Zr", "8f", 0, 0.2777, 0.0785], ["Zr", "8f", 0, 0.4646, 0.6469], ["N", "8f", 0, 0.0951, 0.6204], ["N", "8f", 0, 0.3609, 0.5389]], "relaxed_in": "r²SCAN", "starting_structure": "a calculated one from the Alexandria database"}, "ground_state": {"method": "r²SCAN", "program": "dft", "energy_above_hull_meV_per_atom": 32, "band_gap_eV": 0.0, "band_gap_with_spin_orbit_eV": 0.0, "magnetic_order": "none"}, "notes_on_the_results": {"notes": ["When HSE06 is made self-consistent with spin–orbit coupling, there is still no gap."]}, "run_times": {"this_property": ["HSE06 single point with band energies (22 atoms, 54 k-points, bands at 12 k-points): 2.1 min on 16 vCPUs (Intel Xeon).", "r²SCAN+SOC single point with band energies (22 atoms, 80 k-points, with a search for the band edges over many further k-points): 2.0 min on 16 vCPUs (Intel Xeon).", "HSE06+SOC single point with band energies (22 atoms, 54 k-points, bands at 1 k-point): 10 min on 16 vCPUs (Intel Xeon).", "Together these used 3.8 vCPU-hours."]}}